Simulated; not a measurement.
{"formula": "Y4CoSb", "space_group": "P2_1/m", "property": "Bader charges", "method": {"name": "r²SCAN, with Bader's analysis of the density", "program": "our DFT code", "known_error": "In our tests on over 100 crystals, our DFT code's and VASP's mean charges of an element differed by 0.01 e in the median, and by about 0.3 e at most, in perchlorates, where our DFT code's match a calculation with all the electrons."}, "notes": ["Sites are numbered by element in the order of the structure's list, and are given only where an element's atoms differ by 0.05 e or more.", "A Bader charge is not an oxidation state: in a salt it's usually smaller, and in an alloy it also counts how the atoms share the space.", "Our own script averages the atoms' charges, and gives any maximum of the density on a bond between two like atoms of a non-metal or metalloid to those atoms.", "The values leave out spin–orbit coupling.", "The remaining notes are on the crystal's structure and ground state.", "r²SCAN puts the magnetic metals Cr, Fe and Co too low in energy beside many of their compounds, so one that has been made can seem unstable, most of all where that element is among its competing phases.", "r²SCAN can give a metal moments that are too large, or that the real one lacks, and can choose the wrong order."], "caution": "Some of these results are doubtful; see the notes after them.", "values": {"mean_charges_e": null}, "structure": {"cell": {"a": 6.062, "b": 6.534, "c": 8.673, "beta": 110.42}, "sites": [["Y", "2e", 0.0557, 0.25, 0.4009], ["Y", "2e", 0.098, 0.25, 0.8874], ["Y", "4f", 0.4984, 0.5012, 0.2988], ["Co", "2e", 0.768, 0.25, 0.5734], ["Sb", "2e", 0.6978, 0.25, 0.0427]], "relaxed_in": "r²SCAN", "starting_structure": "a calculated one from the Alexandria database"}, "ground_state": {"method": "r²SCAN", "program": "our DFT code", "energy_above_hull_meV_per_atom": 78, "magnetic_order": "antiferromagnetic"}, "notes_on_the_results": {"notes": ["A run for this analysis departs from the ground state's: a moment differs by 0.94 μB. So one of the two isn't converged, or they are in different states. For that reason its figures, which follow, don't count as the crystal's values.", "Bader charges, in e, as each element's mean: Y +1.18, Co −2.68 and Sb −2.04.", "Where an element's atoms differ, their charges by site are: Y1 +1.30, Y2 +1.45 and Y3 +0.99.", "The atoms' regions have mean volumes, in Å³, of: Y 21.0, Co 33.8 and Sb 43.1."]}, "run_times": {"this_property": ["Our DFT code, r²SCAN single point with Bader charges, 2 runs (24 atoms, 150 k-points, spin-polarised): 2.7 to 6.6 min each on 16 vCPUs."]}}